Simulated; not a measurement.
{"formula": "NbCuGe", "space_group": "I4/mmm", "property": "plasma frequency and Fermi velocity", "method": {"name": "r²SCAN", "program": "The DFT code and BoltzTraP2 26.3.1", "known_error": "In our tests on 28 metals, its plasma frequencies missed the measured ones by 13% in the median and were mostly too high, most of all in the magnets Fe and FeSn, at 1.7 and 2.6 times the measured."}, "notes": ["BoltzTraP2 interpolated the bands from 525 irreducible k-points. The sums over the Fermi surface are at 300 K, without spin–orbit coupling. The plasma frequency is Drude's, unscreened. All electrons are taken to have one mean free path λ, which isn't calculated. Correlations that make electrons heavier are left out."], "values": {"plasma_frequency_eV": 3.15, "rms_fermi_velocity_1e5_m_per_s": 5.01, "resistivity_times_mean_free_path_1e-16_ohm_m2": 25.8, "lowest_plasma_frequency_eV": 2.82, "highest_plasma_frequency_eV": 3.3, "resistivity_times_mean_free_path_along_best_axis_1e-16_ohm_m2": 22.2, "resistivity_times_mean_free_path_along_worst_axis_1e-16_ohm_m2": 38.4}, "structure": {"cell": {"a": 3.644, "c": 13.333}, "sites": [["Nb", "4e", 0, 0, 0.1762], ["Cu", "4c", 0, 0.5, 0], ["Ge", "4e", 0, 0, 0.3738]], "relaxed_in": "r²SCAN", "starting_structure": "a calculated one from the Alexandria database"}, "ground_state": {"method": "r²SCAN", "program": "dft", "energy_above_hull_meV_per_atom": 14, "magnetic_order": "none"}, "notes_on_the_results": {"notes": ["The plasma frequency is 3.30 eV in the ab plane and 2.82 along c, with a root mean square of 3.15. On their own k-mesh, these sums have 0.22 states per eV and atom at the Fermi level.", "The resistivity times λ is 22.2 × 10⁻¹⁶ Ω m² in the ab plane and 38.4 along c, with a harmonic mean of 25.8.", "The remaining notes are on the crystal's structure and ground state.", "The crystal lies 14 meV per atom above another structure of this formula, one from OQMD in space group P4/nmm."]}, "run_times": {"this_property": ["r²SCAN single point with band energies, 4 runs (6 atoms, 512 k-points): from 9 s (bands at 87 k-points) to 24 s (bands at 320 k-points) on 4 vCPUs (AMD EPYC), summing to 65 s.", "r²SCAN single point with band energies (6 atoms, 512 k-points, bands at 525 k-points): 9 s on 16 vCPUs (AMD EPYC).", "BoltzTraP2, band interpolation and Boltzmann transport, 3 runs (6 atoms, 5 bands): from 6 s (212 irreducible k-points) to 8 s (525 irreducible k-points) on 4 vCPUs (AMD EPYC), summing to 21 s.", "Together these used 8.1 vCPU-minutes."]}}